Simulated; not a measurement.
{"formula": "Fr2TlFeO4", "space_group": "I-4", "property": "magnetic ground state among collinear orders", "method": {"name": "r²SCAN+U (U = 2.5 eV on Fe)", "program": "dft", "known_error": "On oxides and halides with a U in our tests, it told rightly whether a magnet has a net moment or is an antiferromagnet in 158 of 184, missed measured ordered moments by 0.3 μB on average, and gave an order to 10 of 11 that really have none."}, "notes": ["The moments are spins alone, and a site's is that within a sphere whose radius is about 0.4 of its atom's shortest bond.", "The values with spin–orbit coupling rest on a further run, with no atom moved and the spins started along c. All the others leave it out.", "Nearly all the compounds of Fr from which the hull is built are copies of like elements' compounds, so a missing competing phase is likelier than usual.", "In our tests on oxides, the gap in r²SCAN with a U missed measured ones by 0.5 eV on average, and was about as often too wide as too narrow."], "caution": "Some of these results are doubtful; see the notes after them.", "structure": {"cell": {"a": 6.358, "c": 8.384}, "sites": [["Fr", "2a", 0, 0, 0], ["Fr", "2c", 0, 0.5, 0.25], ["Tl", "2b", 0, 0, 0.5], ["Fe", "2d", 0, 0.5, 0.75], ["O", "8g", 0.1063, 0.2729, 0.6305]], "relaxed_in": "r²SCAN+U (U = 2.5 eV on Fe)", "starting_structure": "a guess, made by putting other elements into another crystal's structure, with its cell estimated from like compounds, by learned potentials and a fit to DFT's volumes"}, "values": {"magnetic_order": "antiferromagnetic", "kind_of_order_is_decided_in_this_method": true, "net_moment_μB_per_formula_unit": 0.0, "site_moments_μB": {"Fe": [3.73, -3.73], "O": [0.12, -0.12]}, "with_spin_orbit": {"sizes_of_spin_moments_μB": {"Fe": 3.73}}, "without_it_on_the_same_k_points": {"sizes_of_spin_moments_μB": {"Fe": 3.73}}, "list_of_orders": [{"order": "the ground state's order (spins opposed in all of the Fe–Fe pairs at 6.15 Å and none at 6.35 Å)", "energy_meV_per_magnetic_atom": -29}, {"order": "spins opposed in half of the Fe–Fe pairs at 6.15 Å and all at 6.35 Å", "energy_meV_per_magnetic_atom": -23}, {"order": "spins opposed in half of the Fe–Fe pairs at 6.15 Å and half at 6.35 Å", "energy_meV_per_magnetic_atom": -19.2}, {"order": "parallel spins", "energy_meV_per_magnetic_atom": 0}]}, "ground_state": {"method": "r²SCAN+U", "program": "dft", "energy_above_hull_meV_per_atom": 32}, "notes_on_the_results": {"notes": ["By their coarse meshes of k-points, the list's energies can be several meV off.", "Spins are opposed in all of the Fe–Fe pairs at 6.15 Å and in none at 6.36 Å. The spins form alternating (001) layers, 4.2 Å apart. With its spins parallel, the net moment is 5.00 μB per formula unit, which counts the spin outside the spheres too.", "This is the lowest state found from five collinear starts. The list's distances and energies, per Fe, are from rougher runs with fewer k-points, on the structure relaxed from parallel spins. With the two compared states relaxed and with the full k-points, this state lies 30 meV per Fe below parallel spins. The list leaves out the state without moments, which lies at +3481."]}}